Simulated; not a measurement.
{"formula": "Ca4PtO6", "space_group": "R-3c", "property": "Seebeck coefficient against doping and temperature", "of": {"carriers": "holes"}, "method": {"name": "Boltzmann equation at a constant relaxation time, on HSE06's bands with spin–orbit coupling, as our own script fitted them to its levels and r²SCAN's", "program": "The DFT code and BoltzTraP2 26.3.1"}, "notes": ["BoltzTraP2 interpolated the bands from 90 k-points that symmetry leaves distinct, and misses further points near the edges by about 1 meV.", "Each mass is that of one parabolic band with as many holes and the same conductivity or Seebeck coefficient.", "The values without an axis are for grains of all orientations side by side.", "While one sign of carrier conducts, the coefficient depends on how the relaxation time changes with energy, and not on its length. The second set of values has scattering in proportion to the density of states, which in doped crystals missed measurements by more, nearly always falling short, and sometimes had the wrong sign.", "Doping only moves the Fermi level in the static crystal's bands, which is crude at 10²¹ per cm³. Phonon drag and polarons are left out, and whether the crystal can be so doped or so heated isn't calculated.", "The remaining notes are on the crystal's structure and ground state.", "In our tests on compounds of Rh, Ir, Pd, Pt or Au with oxygen or a halogen, the gap in r²SCAN was typically 30 to 50% narrower than HSE06's, which may itself be too wide."], "caution": "Some of these results are doubtful; see the notes after them.", "structure": {"cell": {"a": 9.317, "c": 11.209}, "sites": [["Ca", "6a", 0, 0, 0.25], ["Ca", "18e", 0.3635, 0, 0.25], ["Pt", "6b", 0, 0, 0], ["O", "36f", 0.0334, 0.1923, 0.3951]], "relaxed_in": "r²SCAN", "starting_structure": "a measured one from the Crystallography Open Database"}, "values": {"net_doping_per_cm3": [1e+18, 1e+19, 1e+20, 1e+21], "seebeck_coefficient_microvolt_per_K": {"300 K": [778, 579, 380, 177], "600 K": [811, 613, 414, 213], "900 K": [829, 630, 432, 231]}, "seebeck_coefficient_with_scattering_by_density_of_states_microvolt_per_K": {"300 K": [789, 591, 392, 194], "600 K": [834, 635, 437, 237], "900 K": [851, 653, 454, 254]}, "seebeck_coefficient_by_axis_microvolt_per_K": {"a": {"300 K": [772, 573, 374, 171], "600 K": [810, 612, 413, 212], "900 K": [830, 632, 433, 232]}, "c": {"300 K": [789, 591, 392, 188], "600 K": [813, 615, 416, 214], "900 K": [827, 628, 430, 228]}}, "conductivity_over_relaxation_time_1e18_per_ohm_m_s": {"300 K": [0.0025, 0.025, 0.25, 2.3], "600 K": [0.0018, 0.018, 0.18, 1.6], "900 K": [0.0014, 0.014, 0.14, 1.3]}, "conductivity_over_relaxation_time_by_axis_1e18_per_ohm_m_s": {"a": {"300 K": [0.0025, 0.025, 0.25, 2.3], "600 K": [0.0017, 0.017, 0.17, 1.6], "900 K": [0.0013, 0.013, 0.13, 1.3]}, "c": {"300 K": [0.0026, 0.026, 0.26, 2.5], "600 K": [0.0019, 0.019, 0.19, 1.8], "900 K": [0.0015, 0.015, 0.15, 1.4]}}, "fermi_level_below_the_valence_band_top_eV": {"300 K": [-0.19, -0.13, -0.07, -0.01], "600 K": [-0.42, -0.3, -0.18, -0.05], "900 K": [-0.66, -0.48, -0.3, -0.11]}, "conductivity_mass_in_electron_masses": {"300 K": [11, 11, 11, 12], "600 K": [16, 16, 16, 17], "900 K": [20, 20, 20, 22]}, "seebeck_mass_in_electron_masses": {"300 K": [9.0, 9.0, 8.9, 7.8], "600 K": [5.9, 5.9, 5.8, 5.4], "900 K": [4.5, 4.5, 4.4, 4.2]}, "highest_power_factor_over_relaxation_time_1e10_W_per_m_K2_s": {"300 K": 7.4, "600 K": 7.4, "900 K": 7.0}, "doping_at_that_power_factor_per_cm3": {"300 K": 8e+20, "600 K": 1e+21, "900 K": 1e+21}, "seebeck_coefficient_at_that_power_factor_microvolt_per_K": {"300 K": 194, "600 K": 213, "900 K": 231}, "gap_of_these_bands_eV": 4.14}, "ground_state": {"method": "r²SCAN", "program": "dft", "energy_above_hull_meV_per_atom": 5, "magnetic_order": "none"}, "notes_on_the_results": {"notes": ["The holes are so heavy that they may hop rather than move in bands, which the calculation assumes.", "The bands are r²SCAN's, corrected by a fit to HSE06's own levels at 36 k-points. Near the edges the fit misses a point that is left out of it by about 2 meV, on average.", "The bands have a gap of 4.14 eV, against a gap of 2.80 eV in r²SCAN with spin–orbit coupling.", "Within 0.3 eV of their top, the valence bands have maxima at the zone-boundary point k = (0.5, 0.5, 0) (one valley) and at Γ (one valley, 0.02 eV lower). Here k is in the reciprocal axes of the conventional cell. Valleys with a barrier of under 15 meV between them count as one.", "The highest power factor is sought among the dopings of 10¹⁷ to 10²¹ per cm³ that give the coefficient the carriers' own sign, and leave the Fermi level within 0.5 eV of the gap. At 600 and 900 K it is still rising at one of those limits."], "on_the_method": {"known_error": "In our only tests with gaps over 1 eV in r²SCAN, on three oxides and TiCoSb, whose gaps reach 2.2 eV, it fell short of all 14 measured coefficients, typically by a third."}}, "run_times": {"this_property": ["r²SCAN+SOC single point with band energies, 5 runs (22 atoms, 32 k-points): from 13 s (bands at 4 k-points) to 45 s (bands at 52 k-points) on 16 vCPUs (AMD EPYC), summing to 2.4 min.", "Gaussian-process model of a hybrid's correction to the bands, 3 runs: 1 to 2 s each on 4 vCPUs (AMD EPYC), summing to 5 s.", "HSE06+SOC single point with band energies, 5 runs (22 atoms, 3×3×3 k-mesh, bands at 6 k-points, light settings): 90 s to 2.2 min each on 32 vCPUs (AMD EPYC), summing to 9.0 min.", "BoltzTraP2, band interpolation and Boltzmann transport (22 atoms, 12 bands, 90 irreducible k-points): 5 s on 4 vCPUs (AMD EPYC).", "BoltzTraP2, band interpolation and search for valleys (22 atoms, 12 bands, 90 irreducible k-points): 3 s on 4 vCPUs (AMD EPYC).", "Together these used 5.5 vCPU-hours."]}}